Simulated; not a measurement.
{"title": "A matched pair for the selective deposition of SiO₂: SiH(NMe₂)₃, with BuSH as the inhibitor, on W(110) and on Si₃N₄", "precursor": "SiH(NMe₂)₃ [tris(dimethylamino)silane]", "inhibitor": "BuSH [butanethiol]", "co-reactant": "H₂O [water]", "series": ["Selective deposition: each precursor, after BuSH [butanethiol], on two surfaces. The first is bare W(110), and the second is amorphous Si₃N₄ with 4.3 NH₂ and 4.3 NH per nm²"], "method": "Plane-wave PAW DFT, on periodic slabs. Learned potentials quenched any glass and proposed the poses and paths, and r²SCAN+rVV10 refined the lowest, so it gives the structures, bond lengths and charges. The other functionals' energies are single points on those structures, with hybrids only where the slab has a gap. A lower pose or path may exist, and only a few sorts of first reaction were searched. On a layer those were up to three sorts at what is left of the surface, and one attack on the inhibitor.", "known_errors": "Such calculations failed our test of whether they predict a measured selectivity. A kinetic rule, which we fixed beforehand, turned their energies into a call of growth on one surface, on the other, or with no selectivity. It was right for 22 of 50 published cases (44%), where always saying “no selectivity” is right for 25. Of the 25 selective cases it got 6 and had 3 backwards, and it called 9 of the other 25 selective. Where all the functionals agreed it was right for 19 of 38. On 24 further cases it got 11, as does that same guess. This tests the slabs, the energies and that rule together, and says nothing of any one energy's accuracy. The simpler comparisons of rates that are given here weren't tested themselves, and neither they nor the methods' agreement should be read as a forecast of whether or where a film grows. Each surface is one small, ideal patch, which is taken to stay as it is. A rate is that of the most reactive site that was found, however scarce, so a face with few such sites can seem as reactive as one with many. Steps, grain boundaries, dirt, later reactions, the precursor's decomposition in the gas and the growth of nuclei are left out, so a ratio of first steps' rates isn't a film's selectivity. This method's transition states missed our check against measurements: r²SCAN+rVV10 put 18 of 19, mostly of small molecules on silicon and metals, lower against the gas than experiments do, and was off by 0.38 eV on average (76% of their mean size, or 3.7 decades in a rate at 250 °C), and rev-vdW-DF2 by 0.30 eV (59%). A second check judged r²SCAN+rVV10's mean errors by pass marks that we fixed beforehand. Its measurements are mostly of small molecules, and its desorptions mostly of weakly bound ones, near 200 K. The 55 free-energy barriers to desorption from metals were 22% off, mostly too high, which passes, but is no better than guessing one value for all (rev-vdW-DF2 was 30% off, mostly too low, and misses). Without Au and Ag r²SCAN+rVV10's error is 32%, which would miss. The 31 on bare oxides and graphite were 18% off, which passes (rev-vdW-DF2 was 29% off, and misses). The 20 prefactors of desorption were 1.5 decades off, mostly too high, which only just passes, but is no better than guessing one value for all. The 16 free-energy barriers to a first reaction on metals were 26% off, mostly too low, which misses (rev-vdW-DF2 was 26% off, mostly too low, and misses). The 14 free-energy barriers to a layer's decomposition on metals were 51% off, mostly too high, which misses, and is no better than guessing one value for all (rev-vdW-DF2 was 50% off, and misses). The worst was four times too high, in a perfect layer that left its fragments no free site, and 3 more layers gave no value. The 10 chances that a precursor reacts at a collision were 4.2 decades off, too high in 8, which misses, and is no better than guessing one value for all (rev-vdW-DF2 was 4.0 decades off, too high in 8, and misses). About half of those references are our estimates from the dose that saturates a face, whereas the calculation is for its best site. The 12 chances that H₂ or CH₄ reacts at a collision with a metal were 1.6 decades off, too high in 12, which passes (rev-vdW-DF2 was 1.0 decades off, too high in 10, and passes). The 43 full layers' densities were 27% off, which misses. On metals the outcome was right for 42 of 43 molecules that react on heating, and 18 of 27 that leave whole, which misses. Another 5 of its slowest cases hadn't ended. No rate was checked for a precursor of Mo, Ru or Hf, on a native oxide, or for any precursor on a layer. The Si₃N₄ slab isn't in its lowest form. The values here count from the slab as it was prepared, unless they say otherwise.", "definitions": "Energies are electronic ones, in eV, with no zero-point term. A binding energy, a top and a reaction energy count from the surface and the molecule apart, and are negative where they lie lower. A reaction's top is its highest saddle, or what stands in for one, and its products may lie higher still. Its barrier is that top above the whole molecule's bound state, as it's given. No barrier was searched between that state and the gas or a path's start, so the desorption barrier is taken as the binding's size. A reaction's values are those of the site where its path was followed, and its product may lie lower at another. A table of the fastest reaction's rates takes each method's own fastest at each temperature. But on a layer each reaction's way in from the gas was followed too, and gives the top where it's the harder step. A layer's loss counts from the intact layer, with any co-reactant apart. It's that of one of the better-held molecules, so a weaker one may go sooner, and the last ones later. A method that has no value for it is given r²SCAN+rVV10's in the fates. Those and the uptakes are a freshly dosed layer's, before any co-reactant. A star marks what is bound to the surface, and ·H a molecule or ligand that has taken up a hydrogen.", "rates": {"about": "Rates are by transition-state theory, from each named method's energies on r²SCAN+rVV10's structures, with a value for each temperature. The spread is the range of the methods' logarithms. rev-vdW-DF2 and optB88-vdW are close kin, so their agreement shows little. Gases are ideal, with their translation, rigid rotation, symmetry number and spin. Calculated vibrations are r²SCAN+rVV10's harmonic ones, of the whole molecule and of the surface's light atoms that it engages. A small imaginary one counts as real, and any under 50 cm⁻¹ is raised to that. Estimated vibrations come from a rule of ours, which turns a gas's rigid motions into soft vibrations and is fitted to calculated ones, so their prefactors are only typical ones. On 919 calculated states, most of them outside that fit, it misses the free energy's thermal part by 12% on average (about 13-fold in a rate at 280 °C), and by far more with bulky ligands, so it's shifted to match a like calculated state where there is one. For a bulky precursor that is bonded or reacting on an insulator's layer, that shift instead comes from fits of ours to how tightly its structure is held, made on about 4,000 calculated states. With each face left out in turn, they miss those states' thermal part by 5% on average (about threefold in a rate at 250 °C). They're less sure in the most crowded states, and at a top that is no saddle. On a conductor's layer the same fits are used, and are less sure, since they were made on insulators. They're corrected there by half of their mean miss on the clean face, for that precursor or else for others. Every site is taken to cover 0.2 nm², to match the calculated one, to ignore its neighbours and to trap each molecule that strikes it while it's empty. Desorption follows from that by detailed balance. “At once” marks a constant over kT/h, about 10¹³ s⁻¹, where this theory fails and no spread is given. A reaction's rate is how fast an unreacted site is converted for good, if that were its only reaction. A product can fall back until its by-product leaves, or until a further step uses it up, which is assumed to take a second. Only the time that a site spends unreacted is counted, so a rate can exceed that step's. A reaction with no barrier, whose product lies below the bound molecule, is taken straight from the gas, with no wait as that molecule, so its rate is an upper limit. A layer's group that leaves as a molecule counts as lost only once it's in the gas. An H atom that splits off an arriving molecule on a metal is assumed not to return. The rate includes the wait for a molecule, so it can't exceed the collisions, and methods that all reach that limit may still differ on the barrier. Tunnelling, other conformers and a weakly bound molecule's free gliding are left out, so the spread isn't the whole error. These are single steps on an ideal face, and not rates of growth.", "celsius": [150, 250, 350], "pressures_Pa": {"precursor": 10, "inhibitor": 100, "co-reactant": 100}}, "surfaces": {"W(110)": {"is": "bare W(110)", "work_function_eV": {"r²SCAN+rVV10": 4.99}}, "Si₃N₄": {"is": "amorphous Si₃N₄ with 4.3 NH₂ and 4.3 NH per nm²", "note": "This is one patch of 1.2 nm² of one glass, whose sites differ from each other and from other patches'. Its top has tetrahedra that share an edge, which may be unusually reactive.", "its_form_here": "These are the values of another form of the surface, 0.02 eV below the prepared one in r²SCAN+rVV10, to which it relaxed once a molecule was taken off.", "slab's_band_edges_from_the_vacuum_eV": {"r²SCAN+rVV10": {"highest_filled": -4.76, "lowest_empty": -0.85}, "HSE06-D3(BJ)": {"highest_filled": -5.39, "lowest_empty": -0.78}}}}, "precursor_on_the_clean_surfaces": {"W(110)": {"cell": "1.13 nm², 64 atoms before the gas, 3×3 k-points and 510 eV", "whole_molecule": {"held_by": "3 bonds between its N and the face's W", "shortest_distances_Å": {"its N to the face's W": 2.27}, "its_most_stretched_bond": "Si–N, by 9%", "bader_charge_of_the_bound_molecule_e": -0.52, "binding_energy_eV": {"r²SCAN+rVV10": -2.29, "rev-vdW-DF2": -1.9, "optB88-vdW": -1.82, "spread": "0.47 eV (21%)"}, "vibrations": "calculated", "desorption": {"log10_prefactor_per_second_at_250_C": 21.7, "log10_rate_constant_per_second": {"r²SCAN+rVV10": [-4.9, 0.2, 3.6], "rev-vdW-DF2": [-0.2, 4.0, 6.8], "optB88-vdW": [0.7, 4.8, 7.4], "spread": [5.6, 4.6, 3.8]}}}, "fastest_reaction_by_r²SCAN+rVV10_at_250_C": {"equation": "SiH(NMe₂)₃ → Si(NMe₂)₃* + H*", "doubts": ["Some of these results are doubtful; see the notes after them."], "sort": "scission of its Si–H bond", "bader_charge_of_the_gas's_atoms_at_its_end_e": -0.89, "reaction_energy_eV": {"r²SCAN+rVV10": -3.76, "rev-vdW-DF2": -3.26, "optB88-vdW": -3.15, "spread": "0.61 eV (16%)"}, "vibrations": "calculated", "notes_on_the_results": {"doubts": ["No barrier was found on the path to its product, so its rate is an upper limit."]}}, "other_reactions": [{"equation": "SiH(NMe₂)₃ → SiH(NMe₂)₂* + NMe₂*", "r²SCAN+rVV10": {"reaction_energy_eV": -3.45}}]}, "Si₃N₄": {"cell": "1.16 nm², 105 atoms before the gas, 1×1 k-points and 510 eV", "whole_molecule": {"held_by": "1 hydrogen bond between its N and the face's H", "shortest_distances_Å": {"its N to the face's H": 2.37}, "bader_charge_of_the_bound_molecule_e": -0.01, "binding_energy_eV": {"r²SCAN+rVV10": -0.8, "rev-vdW-DF2": -0.71, "optB88-vdW": -1.0, "HSE06-D3(BJ)": -0.93, "ωB97M-V": -0.93, "spread": "0.29 eV (36%)"}, "vibrations": "calculated", "desorption": {"log10_prefactor_per_second_at_250_C": 18.2, "log10_rate_constant_per_second": {"r²SCAN+rVV10": [10.1, 11.7, 12.7], "rev-vdW-DF2": [11.1, 12.5, "at once"], "optB88-vdW": [7.7, 9.7, 11.1], "HSE06-D3(BJ)": [8.6, 10.4, 11.6], "ωB97M-V": [8.6, 10.4, 11.7], "spread": [3.4, 2.8, null]}}}, "fastest_reaction_by_r²SCAN+rVV10_at_250_C": {"equation": "N–H* + SiH(NMe₂)₃ → N–SiH(NMe₂)₂* + HNMe₂", "sort": "exchange of its NMe₂ with the face's N–H", "lengths_at_its_top_Å": {"N–H, parting": 1.37, "H–N, forming": 1.22, "Si–N, forming": 2.29}, "reaction_energy_with_the_by_product_in_the_gas_eV": {"r²SCAN+rVV10": -0.7, "rev-vdW-DF2": -0.65, "optB88-vdW": -0.8, "HSE06-D3(BJ)": -0.9, "ωB97M-V": -0.8, "spread": "0.25 eV (36%)"}, "desorption_barrier_of_the_by_product_eV": {"r²SCAN+rVV10": 0.17, "rev-vdW-DF2": 0.13, "optB88-vdW": 0.23, "HSE06-D3(BJ)": 0.16, "ωB97M-V": 0.16, "spread": "0.10 eV (59%)"}, "vibrations": "calculated", "log10_prefactor_per_second_at_250_C": 11.5}, "other_reactions": [{"equation": "N–H* + SiH(NMe₂)₃ → N–Si(NMe₂)₃* + H₂", "r²SCAN+rVV10": {"reaction_energy_with_the_by_product_in_the_gas_eV": -1.17}}]}}, "inhibitor_on_the_clean_surfaces": {"W(110)": {"cell": "1.13 nm², 64 atoms before the gas, 3×3 k-points and 510 eV", "whole_molecule": {"held_by": "2 bonds between its S and the face's W", "shortest_distances_Å": {"its S to the face's W": 2.42}, "bader_charge_of_the_bound_molecule_e": -0.22, "binding_energy_eV": {"r²SCAN+rVV10": -2.16, "rev-vdW-DF2": -1.87, "optB88-vdW": -1.83, "spread": "0.33 eV (15%)"}, "vibrations": "calculated", "desorption": {"log10_prefactor_per_second_at_250_C": 18.3, "log10_rate_constant_per_second": {"r²SCAN+rVV10": [-6.5, -1.8, 1.4], "rev-vdW-DF2": [-3.0, 1.1, 3.8], "optB88-vdW": [-2.5, 1.5, 4.2], "spread": [4.0, 3.3, 2.8]}}}, "fastest_reaction_by_r²SCAN+rVV10_at_250_C": {"equation": "BuSH → SBu* + H*, by S–H scission", "doubts": ["Some of these results are doubtful; see the notes after them."], "sort": "scission of its S–H bond", "bader_charge_of_the_gas's_atoms_at_its_end_e": -1.09, "vibrations": "calculated", "notes_on_the_results": {"doubts": ["No barrier was found on the path to its product, so its rate is an upper limit."]}}, "other_reactions": [{"equation": "BuSH → C₄H₉* + S* + H*, in which further bonds part too", "doubts": ["Some of these results are doubtful; see the notes after them."], "notes_on_the_results": {"doubts": ["Bonds other than its own changed too, and the energies include that.", "A path with a saddle 0.62 eV lower was passed over, for its poorer product or its other stages.", "Its reaction energy is that of a lower form of the product, to which no way was calculated."]}}]}, "Si₃N₄": {"cell": "1.16 nm², 105 atoms before the gas, 1×1 k-points and 510 eV", "whole_molecule": {"held_by": "1 hydrogen bond between its H and the face's N and 1 hydrogen bond between its S and the face's H", "shortest_distances_Å": {"its H to the face's N": 2.03, "its S to the face's H": 2.5}, "bader_charge_of_the_bound_molecule_e": -0.04, "binding_energy_eV": {"r²SCAN+rVV10": -0.77, "rev-vdW-DF2": -0.71, "optB88-vdW": -0.87, "HSE06-D3(BJ)": -0.88, "ωB97M-V": -0.77, "spread": "0.17 eV (22%)"}, "vibrations": "calculated", "desorption": {"log10_prefactor_per_second_at_250_C": 17.4, "log10_rate_constant_per_second": {"r²SCAN+rVV10": [9.4, 10.9, 11.9], "rev-vdW-DF2": [10.1, 11.5, 12.4], "optB88-vdW": [8.2, 9.9, 11.1], "HSE06-D3(BJ)": [8.0, 9.8, 11.0], "ωB97M-V": [9.4, 10.9, 11.9], "spread": [2.1, 1.7, 1.4]}}}, "fastest_reaction_by_r²SCAN+rVV10_at_250_C": {"equation": "NH₂* + BuSH → SBu* + NH₃", "sort": "condensation of its S–H with the face's N–H group", "lengths_at_its_top_Å": {"S–H, parting": 2.42, "H–N, forming": 1.02, "Si–S, forming": 2.84}, "reaction_energy_with_the_by_product_in_the_gas_eV": {"r²SCAN+rVV10": -0.19, "rev-vdW-DF2": -0.22, "optB88-vdW": -0.29, "HSE06-D3(BJ)": -0.34, "ωB97M-V": -0.2, "spread": "0.15 eV (79%)"}, "the_same_with_the_product_settled_to_a_lower_form_which_the_rates_do_not_use_eV": {"r²SCAN+rVV10": -0.32, "rev-vdW-DF2": -0.33, "optB88-vdW": -0.42, "HSE06-D3(BJ)": -0.46, "ωB97M-V": -0.36, "spread": "0.14 eV (44%)"}, "desorption_barrier_of_the_by_product_eV": {"r²SCAN+rVV10": 0.54, "rev-vdW-DF2": 0.51, "optB88-vdW": 0.57, "HSE06-D3(BJ)": 0.56, "ωB97M-V": 0.55, "spread": "0.06 eV (11%)"}, "vibrations": "calculated", "log10_prefactor_per_second_at_250_C": 11.6}, "other_reactions": [{"equation": "BuSH → SBu* + H*, by S–H scission, opening one of the face's Si–N bonds", "notes_on_the_results": {"doubts": ["At 250 °C its product mostly falls back."]}}]}}, "inhibitor_layers": {"W(110)": {"form": "a layer of C₄H₉S from BuSH, held by S–W bonds (BuSH → C₄H₉S* + ½ H₂)", "molecules_in_the_cell": 9, "molecules_per_nm2": 6.1, "height_Å": 8.1, "bonds_to_the_face": {"S–W": {"for_each_molecule": 2.9, "mean_Å": 2.48}}, "share_of_the_face_hidden_from_above": 0.99, "widest_opening_from_above_Å": 0.4, "widest_opening_with_one_missing_Å": 3.0, "energy_of_adding_the_first_eV": {"r²SCAN+rVV10": -2.84, "rev-vdW-DF2": -2.58, "optB88-vdW": -2.56, "spread": "0.28 eV (10%)"}, "loss_by_heat": {"equation": "C₄H₉S* → C₄H₉* + S*", "doubts": ["Some of these results are doubtful; see the notes after them."], "vibrations": "calculated and estimated", "notes_on_the_results": {"doubts": ["By r²SCAN+rVV10 at 250 °C its product mostly falls back, so its rate of crossing is an upper limit on its decomposing by this path.", "In C₄H₉S* → C₄H₉* + S* nothing was followed to the gas. Its products were reached by no joined path, and may still lie far above their lowest places. So the molecule may decompose nearly as fast as it crosses that top.", "Its reaction energy is that of a lower form of the product, to which no way was calculated.", "The layer is crowded, in that its weakest molecule gains 0.6 eV less than a lone one in r²SCAN+rVV10. Any one molecule's loss can relieve that, so a fast loss may only thin the layer."]}}, "loss_by_H₂O": {"equation": "C₄H₉S* + H₂O → BuSH + OH*", "doubts": ["Some of these results are doubtful; see the notes after them."], "note": "In r²SCAN+rVV10 its top is crossed far faster than this, and the rate is set by the escape of what leaves.", "vibrations": "calculated", "notes_on_the_results": {"doubts": ["This is of H₂O's binding. The face has rearranged under the bound molecule, in that 1 of its W–S bonds parted. The binding includes that, and no barrier to it was searched for.", "The layer is crowded, in that its weakest molecule gains 0.6 eV less than a lone one in r²SCAN+rVV10. Any one molecule's loss can relieve that, so a fast loss may only thin the layer."]}}}, "Si₃N₄": {"height_Å": 4.0, "bonds_to_the_face": {"S–Si": {"for_each_molecule": 1.0, "mean_Å": 2.16}}, "share_of_the_face_hidden_from_above": 0.75, "widest_opening_with_one_missing_Å": 5.9, "face's_protons_left_in_the_cell": {"N–H": 9}, "energy_of_adding_the_first_eV": {"r²SCAN+rVV10": -0.42, "rev-vdW-DF2": -0.42, "optB88-vdW": -0.54, "HSE06-D3(BJ)": -0.61, "ωB97M-V": -0.45, "spread": "0.19 eV (45%)"}, "notes_on_the_results": {"doubts": ["By r²SCAN+rVV10 this form wouldn't be taken up in 100 s at 100 Pa and then stay for a second, between 100 and 300 °C, so the layer may not form."]}}}, "precursor_on_a_full_layer": {"W(110)": {"note": "These take the layer as given, though r²SCAN+rVV10 doesn't show it to stay at 150 or 250 or 350 °C.", "cell": "1.48 nm², with 210 atoms in the slab and its layer, 2×2 k-points and a cutoff of 510 eV", "whole_molecule": {"held_by": "no bond or hydrogen bond, going by distances", "shortest_distances_Å": {"its Si to an inhibitor's H": 3.07}, "height_of_its_Si_above_the_undisturbed_layer's_highest_heavy_atom_Å": 2.8, "bader_charge_of_the_bound_molecule_e": 0.01, "binding_energy_eV": {"r²SCAN+rVV10": -0.45, "rev-vdW-DF2": -0.4, "optB88-vdW": -0.64, "spread": "0.24 eV (53%)"}, "vibrations": "estimated", "desorption": {"log10_rate_constant_per_second": {"r²SCAN+rVV10": ["at once", "at once", "at once"], "rev-vdW-DF2": ["at once", "at once", "at once"], "optB88-vdW": [12.1, "at once", "at once"]}}}}, "Si₃N₄": "It wasn't calculated, since this layer isn't shown to stay at any of these temperatures, by any of the methods."}, "precursor_on_a_layer_with_one_molecule_missing": {"W(110)": {"note": "These take the layer as given, though r²SCAN+rVV10 doesn't show it to stay at 150 or 250 or 350 °C.", "cell": "1.48 nm², with 196 atoms in the slab and its layer, 2×2 k-points and a cutoff of 510 eV", "whole_molecule": {"held_by": "no bond or hydrogen bond, going by distances", "shortest_distances_Å": {"its H to an inhibitor's H": 2.26}, "height_of_its_Si_above_the_undisturbed_layer's_highest_heavy_atom_Å": 3.1, "bader_charge_of_the_bound_molecule_e": 0.01, "binding_energy_eV": {"r²SCAN+rVV10": -0.53, "rev-vdW-DF2": -0.5, "optB88-vdW": -0.76, "spread": "0.26 eV (49%)"}, "vibrations": "estimated", "desorption": {"log10_rate_constant_per_second": {"r²SCAN+rVV10": ["at once", "at once", "at once"], "rev-vdW-DF2": ["at once", "at once", "at once"], "optB88-vdW": [10.6, 12.1, 13.1]}}}, "notes_on_the_results": {"doubts": ["The search met a form of the layer that lies 0.20 eV below the one that it was given, and its energies count from that."]}}, "Si₃N₄": "It wasn't calculated, since this layer isn't shown to stay at any of these temperatures, by any of the methods."}, "comparison": {"about": "These are calculated steps on ideal slabs, and no forecast of whether or where a film grows, even where the methods agree. A rule that we built on such steps called 22 of 50 published cases of selective deposition rightly (44%), where always saying “no selectivity” gets 25. What follows comes from the same states as the rates above. The precursor's uptake is how often an empty site gains it for at least a second. Where the bound molecule stays that long, every collision is assumed to count, less any that a calculated saddle before that state turns back. Otherwise it's the collisions times the chance of its likeliest reaction that leaves its central atom there. It has a range where a product can fall back or carry that atom off, or where the whole molecule, if it ignored its neighbours, would fill most sites but leaves within a second, as the further step that uses that state up takes a second or no time. Where r²SCAN+rVV10 has a by-product leave within that second, its calculated exit is the further step, and gives no range. By our own criterion the inhibitor stays where a lone molecule takes the layer's form within 100 s at 100 Pa, and then can't return to the gas within a second. A form that loses an H to a metal, or an acidic one to a bare metallic nitride's N or a metal's adsorbed O (whose hop to the metal is assumed), stays instead unless it's over 0.2 eV uphill in free energy, with that H adsorbed or gone as H₂ at 0.1 Pa, and always where we lack the H's energy. The layer is then taken to be complete, unless heat removes one of its molecules, or takes one over the top of a scission on a metal (other than a β hydrogen's), within a second, which may only thin it, and the precursor then has no rate. Nor has it where a form that wouldn't last crosses such a top, or loses one of two fragments other than H, sooner than it returns to the gas. Otherwise, where no form stays the surface is taken to be clean, though a few molecules may still break there, and where only another form does, whose layer wasn't calculated, the precursor has no rate. A layer is full by our own cut-off on what a further molecule gains, and a missing molecule's site is as it was before the inhibitor came. Further bonds, cross-links and reactions of a molecule's leftover ligands are left out, and only a few sorts of loss were searched. A form that has given off a by-product is assumed not to return, though on a hydroxylated oxide it might, by taking a neighbouring OH's proton.", "the_inhibitor's_fate": {"W(110)": {"r²SCAN+rVV10": ["thins or decomposes", "thins or decomposes", "thins or decomposes"], "rev-vdW-DF2": ["thins or decomposes", "thins or decomposes", "thins or decomposes"], "optB88-vdW": ["thins or decomposes", "thins or decomposes", "thins or decomposes"]}, "Si₃N₄": {"r²SCAN+rVV10": ["reacts too slowly to stay", "reacts too slowly to stay", "reacts too slowly to stay"], "rev-vdW-DF2": ["reacts too slowly to stay", "reacts too slowly to stay", "reacts too slowly to stay"], "optB88-vdW": ["reacts too slowly to stay", "reacts too slowly to stay", "reacts too slowly to stay"], "HSE06-D3(BJ)": ["reacts too slowly to stay", "reacts too slowly to stay", "reacts too slowly to stay"], "ωB97M-V": ["reacts too slowly to stay", "reacts too slowly to stay", "reacts too slowly to stay"]}}, "log10_of_the_precursor's_uptake_on_W(110)_over_that_on_Si₃N₄": {"without the inhibitor": {"r²SCAN+rVV10": [12.7, 11.6, 10.8], "rev-vdW-DF2": [12.9, 11.7, 10.9], "optB88-vdW": [10.6, 9.9, 9.3], "spread": [2.3, 1.8, 1.6]}}, "at_250_C": {"without the inhibitor": "By r²SCAN+rVV10, on W(110) the precursor is taken up by reacting (SiH(NMe₂)₃ → Si(NMe₂)₃* + H*), at about 10^4 s⁻¹. On W(110) DFT didn't search for a barrier on the way to that path's start, so the rate may be too high. On Si₃N₄ the precursor is taken up by reacting (N–H* + SiH(NMe₂)₃ → N–SiH(NMe₂)₂* + HNMe₂), at about 10^-7 s⁻¹. Its calculated uptake is at least tenfold faster on W(110) by all 3 methods."}}, "run_times": {"about": "Measured hours of all the calculations that this pair draws on, most of which other records share. A card is a GPU.", "programs": ["dft", "dft", "PET-MAD-S 1.6.0", "simple-dftd3 1.7"], "r²SCAN+rVV10": {"core_hours": 1467.21}, "rev-vdW-DF2": {"core_hours": 217.86}, "optB88-vdW": {"core_hours": 217.46}, "HSE06-D3(BJ)": {"core_hours": 19.93, "card_hours": 0.07}, "ωB97M-V": {"core_hours": 27.86, "card_hours": 0.12}, "searches, and other runs": {"core_hours": 711.9, "card_hours": 0.25}}}